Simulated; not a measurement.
{"material": "amorphous Ta₀.₇Zr₀.₃O₂.₃₅ on GaN", "family": "amorphous insulators on GaN and silicon carbide", "design": {"channel": "GaN", "host": "Ta", "guest": "Zr", "share": 0.3, "nitrogen": 0}, "what": "one cell of amorphous Ta₀.₇Zr₀.₃O₂.₃₅", "formula": "Ta20Zr9O68", "method": "Quenched from the melt with the learned potential PET-MAD, which also gave the vibrations, and relaxed with its cell in r²SCAN (our DFT code). The gap with vibrations is from one snapshot, so its difference from the gap at rest is noisy. A gap is at Γ. It passes over one filled level for every 20 anions, and up to as many empty ones that are spread over fewer than ten atoms. The optical permittivity is from r²SCAN in VASP.", "check_against_measurements": {"summary": "Barriers for holes were compared with 18 photoemission values from three groups, mostly of simple oxides on GaN. A change of insulator within one group's values was 0.63 eV off, against 1.03 eV for predicting no change, but among the metal oxides alone it was hardly better than predicting no change. Barriers for electrons failed the same check (1.6 eV off, no better than no change), and oxynitrides, the interface's own dipole and the other properties are unchecked.", "properties": {"barrier for holes": {"bar": "missed, with an error in a change of 0.63 eV, where 0.5 was allowed and predicting no change gives 1.03", "least_change_taken_as_resolved": "0.65 eV"}}, "failed": {"barrier for electrons": "an error in a change of 1.63 eV, against a bar of 0.50 and 1.60 for predicting no change"}}, "known_limit": "Against 12 measured cases on GaN and SiC, ten of this method's conduction edges were within about 0.8 eV, as often high as low. MgO's was about 3 eV too low, and that of an oxide of Al and Ti 1.5 eV too high. So a change in the barrier for electrons between insulators was no better than predicting none.", "caveats": ["By our own rule, a cell is partly crystallised if its cations' strongest Bragg peak is over half a perfect crystal's. Glassy ones have 0.15 to 0.4 of it, and some lie between.", "The hybrid's gaps of these glasses can miss those of real films by about 2 eV either way. Silica's is 9.9 eV against a measured 8.9 (Afanas'ev and Stesmans, 2000), and MgO's barriers on GaN are 2.3 eV for holes and 0.1 for electrons, against a measured 1.2 and 2.8 (Supardan and colleagues, 2019)."], "quench_ps": 14.1, "partly_crystallised": false, "density_g_cm3": 6.249, "optical_permittivity_zz": 4.013, "gap_ev": {"r2scan": 3.784, "hse06": 4.833, "dielectric_dependent_pbe0": 5.594, "dielectric_dependent_pbe0_with_vibrations": 5.036}, "cations": {"Ta": {"anions_around": 5.6, "median_bond_angstrom": 1.957}, "Zr": {"anions_around": 6.111, "median_bond_angstrom": 2.097}}, "largest_force_left_ev_angstrom": 0.037, "structure_from_learned_potential": {"lattice_angstrom": [[11.355, 0.0, 0.0], [0.0, 11.355, 0.0], [0.0, 0.0, 11.355]], "sites_fractional": [["Ta", 0.6159, 0.6775, 0.211], ["O", 0.6181, 0.4379, 0.5114], ["O", 0.6538, 0.1406, 0.3428], ["O", 0.4052, 0.065, 0.7075], ["Ta", 0.111, 0.4004, 0.1447], ["Zr", 0.3508, 0.7421, 0.198], ["Zr", 0.3226, 0.5964, 0.6554], ["Ta", 0.1422, 0.7995, 0.6297], ["O", 0.7255, 0.9293, 0.1024], ["O", 0.1883, 0.9357, 0.9807], ["O", 0.074, 0.5462, 0.1883], ["Ta", 0.6111, 0.9394, 0.9706], ["O", 0.4358, 0.2338, 0.1866], ["O", 0.3105, 0.7722, 0.6225], ["O", 0.3721, 0.0477, 0.4328], ["Zr", 0.7239, 0.2133, 0.7929], ["Ta", 0.4755, 0.0713, 0.5601], ["O", 0.7463, 0.1629, 0.1073], ["Ta", 0.599, 0.1706, 0.1923], ["O", 0.332, 0.6144, 0.8262], ["O", 0.518, 0.905, 0.5508], ["O", 0.5311, 0.2439, 0.7889], ["O", 0.6036, 0.6807, 0.6079], ["O", 0.3167, 0.1542, 0.9444], ["O", 0.2366, 0.2278, 0.6989], ["Ta", 0.9564, 0.5893, 0.6374], ["O", 0.0544, 0.7485, 0.0603], ["O", 0.9173, 0.6201, 0.3409], ["Zr", 0.7712, 0.6602, 0.9114], ["Ta", 0.6725, 0.5345, 0.653], ["Ta", 0.7734, 0.1784, 0.4897], ["O", 0.6743, 0.0545, 0.8729], ["O", 0.934, 0.1366, 0.2159], ["O", 0.4473, 0.2487, 0.5456], ["Ta", 0.0428, 0.8563, 0.939], ["Ta", 0.8184, 0.4887, 0.3615], ["O", 0.4234, 0.5965, 0.4995], ["Ta", 0.3632, 0.207, 0.7987], ["O", 0.1366, 0.4421, 0.9628], ["O", 0.3181, 0.9218, 0.1923], ["Ta", 0.9843, 0.3991, 0.886], ["O", 0.9521, 0.9894, 0.9946], ["O", 0.4279, 0.4044, 0.3482], ["O", 0.5295, 0.0474, 0.101], ["O", 0.366, 0.374, 0.8474], ["O", 0.6517, 0.3296, 0.9499], ["Zr", 0.2573, 0.9305, 0.3707], ["O", 0.8613, 0.2695, 0.8912], ["O", 0.4491, 0.922, 0.9298], ["O", 0.6781, 0.545, 0.3111], ["O", 0.8241, 0.1985, 0.6458], ["O", 0.4739, 0.4643, 0.0142], ["Zr", 0.3389, 0.0011, 0.0339], ["O", 0.1477, 0.9109, 0.5097], ["Zr", 0.7942, 0.3416, 0.0668], ["Ta", 0.4559, 0.41, 0.5131], ["O", 0.6363, 0.1119, 0.5731], ["O", 0.383, 0.793, 0.3772], ["O", 0.0426, 0.3184, 0.7519], ["O", 0.0936, 0.304, 0.2784], ["O", 0.1754, 0.7664, 0.2926], ["O", 0.1087, 0.8544, 0.7794], ["O", 0.1414, 0.0535, 0.3073], ["O", 0.6611, 0.7996, 0.9053], ["O", 0.8186, 0.3221, 0.4271], ["Zr", 0.0224, 0.7214, 0.2323], ["O", 0.0013, 0.5379, 0.7914], ["Ta", 0.5419, 0.4135, 0.8544], ["Ta", 0.033, 0.1608, 0.3484], ["O", 0.0931, 0.2219, 0.4993], ["Ta", 0.8682, 0.0043, 0.1343], ["O", 0.6905, 0.3829, 0.7325], ["Ta", 0.1331, 0.3331, 0.6098], ["O", 0.8069, 0.6156, 0.7315], ["O", 0.7283, 0.6553, 0.095], ["O", 0.5175, 0.7922, 0.1401], ["Zr", 0.3009, 0.5209, 0.9636], ["O", 0.9884, 0.3234, 0.0537], ["O", 0.8556, 0.4147, 0.2174], ["O", 0.6215, 0.5636, 0.8371], ["O", 0.9, 0.0887, 0.4378], ["O", 0.9296, 0.8832, 0.2242], ["O", 0.816, 0.5355, 0.5404], ["O", 0.6215, 0.7591, 0.3635], ["O", 0.1451, 0.6255, 0.639], ["O", 0.027, 0.4545, 0.5586], ["Ta", 0.5104, 0.7539, 0.4862], ["O", 0.2765, 0.4268, 0.5782], ["O", 0.4878, 0.4779, 0.6832], ["Ta", 0.4531, 0.3996, 0.1834], ["O", 0.2833, 0.4098, 0.1366], ["O", 0.2826, 0.6574, 0.0681], ["O", 0.6215, 0.3463, 0.1751], ["O", 0.9058, 0.7706, 0.8877], ["O", 0.8503, 0.4872, 0.9591], ["O", 0.4733, 0.586, 0.2147], ["O", 0.9786, 0.7469, 0.5911]]}, "structure_after_r2scan": {"lattice_angstrom": [[11.493, -0.612, 0.178], [-0.612, 11.285, 0.021], [0.178, 0.021, 11.361]], "sites_fractional": [["Ta", 0.6134, 0.679, 0.2051], ["O", 0.6217, 0.4517, 0.4873], ["O", 0.6193, 0.1513, 0.374], ["O", 0.3869, 0.0622, 0.6805], ["Ta", 0.101, 0.3847, 0.1417], ["Zr", 0.3587, 0.756, 0.1948], ["Zr", 0.3344, 0.5842, 0.6562], ["Ta", 0.1807, 0.7915, 0.6435], ["O", 0.7364, 0.9329, 0.0963], ["O", 0.2117, 0.927, 0.0118], ["O", 0.0861, 0.5216, 0.2134], ["Ta", 0.6136, 0.9376, 0.9752], ["O", 0.4258, 0.2147, 0.1552], ["O", 0.3476, 0.7619, 0.6192], ["O", 0.3811, 0.0636, 0.4099], ["Zr", 0.7055, 0.2228, 0.7827], ["Ta", 0.4768, 0.0876, 0.5417], ["O", 0.7358, 0.1967, 0.1382], ["Ta", 0.591, 0.1768, 0.2107], ["O", 0.3399, 0.6131, 0.8264], ["O", 0.5212, 0.9258, 0.5332], ["O", 0.5172, 0.2402, 0.7893], ["O", 0.6084, 0.6896, 0.5881], ["O", 0.3031, 0.1399, 0.9204], ["O", 0.2118, 0.213, 0.691], ["Ta", 0.9649, 0.5881, 0.6338], ["O", 0.0683, 0.714, 0.0539], ["O", 0.9388, 0.6065, 0.368], ["Zr", 0.7746, 0.6725, 0.9047], ["Ta", 0.6734, 0.5521, 0.6485], ["Ta", 0.7665, 0.1898, 0.5007], ["O", 0.6736, 0.0652, 0.8794], ["O", 0.917, 0.0924, 0.2268], ["O", 0.4409, 0.2585, 0.5549], ["Ta", 0.0756, 0.8428, 0.9523], ["Ta", 0.8047, 0.4986, 0.3694], ["O", 0.4246, 0.5892, 0.4884], ["Ta", 0.3461, 0.1999, 0.7748], ["O", 0.1307, 0.445, 0.9686], ["O", 0.3373, 0.9322, 0.1962], ["Ta", 0.9747, 0.4083, 0.8901], ["O", 0.994, 0.976, 0.0117], ["O", 0.4136, 0.3807, 0.3404], ["O", 0.5454, 0.0441, 0.1145], ["O", 0.3591, 0.3697, 0.8333], ["O", 0.6393, 0.3379, 0.9436], ["Zr", 0.2592, 0.9334, 0.3663], ["O", 0.8442, 0.2877, 0.8846], ["O", 0.4522, 0.9342, 0.9401], ["O", 0.6982, 0.5969, 0.3188], ["O", 0.8302, 0.2276, 0.6456], ["O", 0.4672, 0.4581, 0.0076], ["Zr", 0.3627, 0.0306, 0.0445], ["O", 0.1961, 0.9112, 0.5319], ["Zr", 0.7718, 0.3664, 0.068], ["Ta", 0.4599, 0.4174, 0.4979], ["O", 0.6308, 0.1392, 0.6057], ["O", 0.3738, 0.79, 0.3759], ["O", 0.0508, 0.3322, 0.7648], ["O", 0.0824, 0.2685, 0.2621], ["O", 0.1758, 0.773, 0.2838], ["O", 0.1502, 0.8376, 0.7972], ["O", 0.1178, 0.0245, 0.3313], ["O", 0.6669, 0.8086, 0.9001], ["O", 0.8115, 0.3283, 0.418], ["Zr", 0.0327, 0.6925, 0.2306], ["O", 0.9947, 0.5458, 0.7874], ["Ta", 0.5345, 0.4109, 0.8454], ["Ta", 0.0189, 0.1368, 0.3573], ["O", 0.0759, 0.2184, 0.4959], ["Ta", 0.8891, 0.9564, 0.1387], ["O", 0.6777, 0.3925, 0.72], ["Ta", 0.1237, 0.3293, 0.6115], ["O", 0.812, 0.6355, 0.7245], ["O", 0.7117, 0.6481, 0.0801], ["O", 0.5248, 0.7942, 0.127], ["Zr", 0.3041, 0.5163, 0.9638], ["O", 0.9596, 0.3356, 0.0609], ["O", 0.8316, 0.4471, 0.2151], ["O", 0.619, 0.57, 0.8256], ["O", 0.8728, 0.0866, 0.4486], ["O", 0.9203, 0.8247, 0.2228], ["O", 0.8182, 0.5332, 0.5489], ["O", 0.6014, 0.7806, 0.3503], ["O", 0.1643, 0.6179, 0.6422], ["O", 0.0244, 0.4482, 0.5657], ["Ta", 0.5035, 0.7665, 0.483], ["O", 0.2717, 0.4191, 0.5759], ["O", 0.4894, 0.4797, 0.6705], ["Ta", 0.4374, 0.3874, 0.1734], ["O", 0.2734, 0.3871, 0.1271], ["O", 0.2935, 0.6428, 0.0792], ["O", 0.6027, 0.3566, 0.1824], ["O", 0.9176, 0.7821, 0.9023], ["O", 0.8508, 0.5058, 0.9584], ["O", 0.4782, 0.5723, 0.2124], ["O", 0.017, 0.7477, 0.5973]]}, "run_times": ["r²SCAN and HSE06 on the channel's crystal in our DFT code (4 atoms): 11 s on 16 vCPUs (Intel Xeon).", "melt, quench and vibrations of the glass with PET-MAD, 6 runs (97 atoms): 1,960 to 2,048 s each on 4 vCPUs (AMD EPYC).", "r²SCAN relaxation of the glass in our DFT code, 6 runs (97 atoms): 258 to 1,275 s each on 16 vCPUs (AMD EPYC, Intel Xeon).", "levels of the glass in our DFT code, once with HSE06 and twice with dielectric-dependent PBE0, 6 runs (97 atoms): 197 to 772 s each on 16 vCPUs (AMD EPYC, Intel Xeon).", "melt and quench of the insulator on the channel with PET-MAD, 10 runs (281 atoms): 1,054 to 2,757 s each on 16 vCPUs (AMD EPYC, Intel Xeon).", "r²SCAN relaxation of the stack in our DFT code, 10 runs (371 atoms): 693 to 1,557 s each on 16 vCPUs (Intel Xeon)."]}